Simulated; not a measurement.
{"formula": "La3Co2Al3", "space_group": "C2/m", "property": "surface energy and work function", "of": {"face": "(1 0 0)", "terminations": ["LaAl, with Al at 2.36 Å beneath it as cut", "Al, with La at 0.28 Å beneath it as cut"]}, "method": {"name": "r²SCAN on a slab", "program": "dft", "known_error": "In our r²SCAN tests, work functions were 0.2 eV too low on average and up to 0.7 (37 faces of 16 crystals), and five elements' mean surface energies within 21% of measurement; compounds' are untested."}, "notes": ["The slab has no spin, so any moment that Co would take up at the face is left out.", "The surface stress is rough: in our test on one face of a metal, it went from 0.8 to 1.9 N/m with the mesh and the thickness.", "The cut breaks 18.0 La–Al (3.27 to 3.47 Å), 9.0 La–La (3.51 to 3.75 Å), 4.5 Al–Al (3.23 Å) and 4.5 La–Co (3.34 Å) bonds per nm², for the two new faces together.", "The slab's two sides differ, so its energy and stress are their means, and any pair of numbers is in the order of the terminations.", "The slab is bare and stoichiometric. A learned potential (PET-OMat) chose its cut and starting positions, from which r²SCAN relaxed it, with its middle held. A reconstruction may have been missed, and no other thickness was tried.", "The remaining notes are on the crystal's structure and ground state.", "r²SCAN puts the magnetic metals Cr, Fe and Co too low in energy beside many of their compounds, so one that has been made can seem unstable, most of all where that element is among its competing phases."], "structure": {"cell": {"a": 16.234, "b": 4.485, "c": 4.967, "beta": 99.83}, "sites": [["La", "2a", 0, 0, 0], ["La", "4i", 0.1651, 0, 0.5571], ["Co", "4i", 0.2081, 0, 0.0708], ["Al", "2d", 0, 0.5, 0.5], ["Al", "4i", 0.3526, 0, 0.9735]], "relaxed_in": "r²SCAN", "starting_structure": "a calculated one from the Open Quantum Materials Database", "slab": {"atoms": 16, "thickness_A": 16.0, "surface_cell": {"a": 4.49, "b": 4.97, "gamma": 90.0}}}, "values": {"mean_surface_energy_J_per_m2": 0.79, "work_function_eV": [3.03, 3.18], "mean_tensile_surface_stress_averaged_over_directions_N_per_m": 1.1, "outer_atoms_move_out_from_slab_middle_A": [{"Al": -0.37, "La": 0.02}, {"Al": -0.11}]}, "ground_state": {"method": "r²SCAN", "program": "dft", "energy_above_hull_meV_per_atom": 60, "magnetic_order": "none"}, "run_times": {"this_property": ["The learned potential PET-OMat, first guess at the structure, which DFT may not use (8 atoms): 6 s on 4 vCPUs (AMD EPYC).", "The learned potential PET-OMat, screening and relaxations of candidate slabs, 3 runs (at most 112 atoms): from 38 s (1 face) to 4.7 min (16 faces) on 16 vCPUs, summing to 6.0 min.", "r²SCAN relaxation in a fixed cell (16 atoms, 72 k-points, cell with vacuum, 5 steps): 1.9 min on 4 vCPUs (Intel Xeon 6975P-C).", "r²SCAN relaxation in a fixed cell, 4 runs (cell with vacuum): from 89 s (24 atoms, 36 k-points, 7 steps) to 5.4 min (48 atoms, 25 k-points, 6 steps) on 16 vCPUs (Intel Xeon), summing to 13 min.", "r²SCAN single point, 2 runs: 2.7 min (16 atoms, 143 k-points, cell with vacuum) and 3.1 min (8 atoms, 1,287 k-points) on 4 vCPUs (Intel Xeon).", "r²SCAN single point, 7 runs: from 45 s (8 atoms, 1,274 k-points) to 4.0 min (48 atoms, 49 k-points, cell with vacuum) on 16 vCPUs (Intel Xeon), summing to 13 min.", "r²SCAN single point (16 atoms, 686 k-points): 5 s on one H100 GPU.", "Together these used 9.3 vCPU-hours and 5 s of an H100.", "These runs were for 5 cuts of its faces together."]}}